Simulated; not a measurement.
{"formula": "C17H10ClF4N3", "space_group": "P-1", "property": "effective masses", "method": {"name": "r²SCAN+rVV10 without spin–orbit coupling or phonons, as the bare bands' conductivity masses, averaged over each edge's carriers at 300 K", "program": "The DFT code and BoltzTraP2 26.3.1"}, "notes": ["A carrier's mass is the harmonic mean over directions.", "The distance to the next band is the least at one k-point, among the states within 0.1 eV of the edge.", "A density-of-states mass gives the effective density of states at 300 K, and can lie under the conductivity mass where a band isn't parabolic.", "Values are capped at 50 mₑ. A heavier mass is only rough, and the interpolation's noise can make it far too light.", "Coordinates of k are in the reciprocal axes of the conventional cell.", "The remaining notes are on the crystal's structure and ground state.", "In a crystal of molecules, the gap in r²SCAN+rVV10 was typically 35 to 45% narrower than by G₀W₀ in our tests."], "caution": "Some of these results are doubtful; see the notes after them.", "structure": {"cell": {"a": 6.679, "b": 8.97, "c": 13.25, "alpha": 70.45, "beta": 79.75, "gamma": 75.9}, "sites": [["C", "2i", 0.004, 0.2172, 0.4674], ["C", "2i", 0.0385, 0.7567, 0.3548], ["C", "2i", 0.0723, 0.7607, 0.8357], ["C", "2i", 0.0724, 0.9267, 0.8099], ["C", "2i", 0.1019, 0.9506, 0.1654], ["C", "2i", 0.1025, 0.8063, 0.4306], ["C", "2i", 0.1316, 0.3186, 0.6096], ["C", "2i", 0.1471, 0.7856, 0.2441], ["C", "2i", 0.2146, 0.9719, 0.0686], ["C", "2i", 0.212, 0.6421, 0.1996], ["C", "2i", 0.2277, 0.3348, 0.506], ["C", "2i", 0.2556, 0.6879, 0.0787], ["C", "2i", 0.3705, 0.8298, 0.052], ["C", "2i", 0.3733, 0.6927, 0.2394], ["C", "2i", 0.4066, 0.7093, 0.7657], ["C", "2i", 0.4113, 0.8719, 0.7371], ["C", "2i", 0.4862, 0.2315, 0.8564], ["H", "2i", 0.1162, 0.7203, 0.0377], ["H", "2i", 0.1489, 0.5354, 0.2439], ["H", "2i", 0.1885, 0.0845, 0.0041], ["H", "2i", 0.3599, 0.5869, 0.0559], ["H", "2i", 0.3554, 0.3249, 0.8714], ["H", "2i", 0.4334, 0.6257, 0.3158], ["H", "2i", 0.4262, 0.1353, 0.8458], ["H", "2i", 0.4544, 0.8561, 0.9717], ["H", "2i", 0.4497, 0.0831, 0.3037], ["H", "2i", 0.4598, 0.3776, 0.2522], ["N", "2i", 0.166, 0.2859, 0.436], ["N", "2i", 0.2348, 0.6546, 0.8153], ["N", "2i", 0.2467, 0.9783, 0.7592], ["Cl", "2i", 0.1505, 0.3167, 0.1052], ["F", "2i", 0.058, 0.8343, 0.6031], ["F", "2i", 0.2069, 0.3713, 0.675], ["F", "2i", 0.2645, 0.8797, 0.4051], ["F", "2i", 0.395, 0.4022, 0.4744]], "relaxed_in": "r²SCAN+rVV10", "starting_structure": "a measured one from the Crystallography Open Database"}, "values": {"electron_mass_mₑ": 16, "electron_masses_by_direction_mₑ": {"at 32° from the normal to the bc plane": 9.5, "at 15° from [1−11]": 20, "at 12° from b": 37}, "electron_density_of_states_mass_mₑ": 11, "effective_density_of_conduction_states_at_300_K_per_cm3": 9.1e+20, "conduction_bottom_at": "near k = (−0.06, 0.33, 0.61)", "distance_to_the_next_conduction_band_eV": 0.0, "hole_mass_mₑ": 15, "hole_masses_by_direction_mₑ": {"at 2° from b": 5.4, "at 15° from [1−11]": "over 50", "at 30° from [10−1]": "over 50"}, "hole_density_of_states_mass_mₑ": 11, "effective_density_of_valence_states_at_300_K_per_cm3": 9.2e+20, "valence_top_at": "zone-boundary point k = (0.5, 0, 0)", "distance_to_the_next_valence_band_eV": 0.17}, "ground_state": {"method": "r²SCAN+rVV10", "program": "dft", "energy_above_hull_meV_per_atom": 376, "magnetic_order": "none"}, "notes_on_the_results": {"notes": ["Holes, whose edge lies at the zone-boundary point k = (0.5, 0, 0): 5.37 mₑ at 2° from b, 130 at 15° from [1−11] and 140 at 30° from [10−1], with a harmonic mean of 14.9. Their density-of-states mass, with all bands and valleys, is 11.0 mₑ. At the edge's own wavevector, the next band lies 0.25 eV lower. Among the states within 0.1 eV of the edge, that vertical distance falls to about 0.17 eV.", "HSE06 puts the conduction bottom at zone-boundary point k = (0, 0.5, 0), so the electrons' masses may differ from these.", "HSE06 puts the valence top at Γ, so the holes' masses may differ from these."], "on_the_method": {"known_error": "We have no test on crystals of molecules or on bands as narrow as its electrons' and holes', whose masses depend strongly on the functional, and whose real carriers often hop as small polarons."}}, "run_times": {"this_property": ["r²SCAN+rVV10 single point with band energies, 5 runs (70 atoms, 18 k-points): from 15 s (bands at 1 k-point) to 2.7 min (bands at 320 k-points) on 16 vCPUs, summing to 7.9 min.", "BoltzTraP2, band interpolation and Boltzmann transport (70 atoms, 8 bands, 210 irreducible k-points): 4 s on 4 vCPUs (AMD EPYC).", "Together these used 2.1 vCPU-hours."]}}